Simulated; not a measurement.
{"formula": "LaAcMgO4", "space_group": "Cmcm", "property": "spin–orbit splittings at the band edges", "method": {"name": "r²SCAN with spin–orbit coupling", "program": "dft", "known_error": "In our tests on 11 semiconductors with no atom heavier than tellurium, r²SCAN's split-off energies were typically 5% under the measured ones (in Carrier and Wei, arXiv:cond-mat/0403409), while its gaps are usually too narrow, and its spin splittings have had only one test against measurement (Sakano et al., arXiv:1205.3005)."}, "notes": ["The bands, and so the gap, were made self-consistent with spin–orbit coupling, with no atom moved.", "The crystal has an inversion, which with time reversal keeps every level twofold, so no band's spins are split.", "Coordinates of k are in the reciprocal axes of the conventional cell.", "The remaining notes are on the crystal's structure and ground state.", "The gap in r²SCAN is typically 20 to 30% too narrow, by our tests."], "values": {"r²SCAN_gap_without_the_coupling_eV": 2.85, "r²SCAN_gap_with_the_coupling_eV": 2.82, "valence_top_at": "near k = (0, 0, 0.22)", "conduction_bottom_at": "zone-boundary point k = (0, 1, 0)", "valence_spin_splitting_meV": 0, "valence_spin_splitting_coefficient_α_eV_Å": 0, "conduction_spin_splitting_meV": 0, "conduction_spin_splitting_coefficient_α_eV_Å": 0}, "structure": {"cell": {"a": 5.544, "b": 12.856, "c": 5.555}, "sites": [["La", "4c", 0, 0.1144, 0.25], ["Mg", "4c", 0, 0.7475, 0.25], ["Ac", "4c", 0, 0.3879, 0.25], ["O", "4c", 0, 0.5787, 0.25], ["O", "4c", 0, 0.9304, 0.25], ["O", "8d", 0.25, 0.25, 0]], "relaxed_in": "r²SCAN", "starting_structure": "a calculated one from the Alexandria database"}, "ground_state": {"method": "r²SCAN", "program": "dft", "energy_above_hull_meV_per_atom": 32, "magnetic_order": "none"}, "notes_on_the_results": {"notes": ["Without the coupling, neither edge is a threefold level that lies clear of the other bands, so no split-off energy is given."]}, "run_times": {"this_property": ["r²SCAN+SOC single point with band energies (14 atoms, 48 k-points, with a search for the band edges over many further k-points): 2.7 min on 16 vCPUs (Intel Xeon)."]}}